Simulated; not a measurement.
{"formula": "InNbO4", "space_group": "Pnc2", "property": "lattice thermal conductivity", "of": {"temperature_K": 300}, "method": {"name": "the phonons' Boltzmann equation with three-phonon, four-phonon and isotope scattering, and wave-like tunnelling between branches, on forces from r²SCAN", "program": "The DFT code, phono3py 4.13 and FourPhonon 1.3, with our own scripts for the force constants", "known_error": "In our test of r²SCAN near 300 K on 44 crystals that are bonded in three dimensions, it lay typically 13% above single crystals' measured values and 50% above polycrystals', and one in ten was off by a factor of 2."}, "notes": ["The crystal is taken as perfectly ordered, and any mixing of its elements on one kind of site, as in a solid solution, would usually lower the conductivity, and greatly if their masses differ widely.", "The conductivity is a mean over directions, for the perfect lattice as it is at 0 K, whether or not that survives to this temperature.", "The force constants were fitted to the forces in 118 randomly displaced supercells, with Born charges found by perturbation theory with r²SCAN.", "The strongest bonds set the cubic forces' share, which says little of a loosely held atom.", "The carriers' medians are weighted by the heat that each mode carries, and that of the free path needn't be the product of the other two. These medians follow whichever modes still carry the heat, so more scattering can raise them.", "Branches are counted from the lowest at each wavevector.", "The phonons' mesh has 729 wavevectors, and a listed mode's share of the heat is that of all its equivalent wavevectors together. The modes nearest Γ also stand for the longer waves that the mesh misses, so their shares, and those of the lowest frequencies, depend on the mesh.", "Tunnelling between branches is in the conductivity, and is left out of the shares of the heat and of the medians.", "The grains' walls are taken to scatter every phonon. The values by axis within one grain have the bulk crystal's tunnelling.", "Wavevectors q are in the reciprocal axes of the conventional cell.", "The remaining notes are on the crystal's structure and ground state.", "In a wide-gap oxide of Ti, V, Nb, Ta, Mo or W, the gap in r²SCAN is typically 0 to 15% below the measured edge of absorption, by our tests."], "caution": "The crystal's structure or ground state is in some doubt; see the notes after the results.", "values": {"conductivity_W_per_m_K": 8.7, "conductivity_by_axis_W_per_m_K": {"a": 10, "b": 9.2, "c": 6.6}, "isotopically_pure_conductivity_W_per_m_K": 8.7, "conductivity_in_100_nm_grains_W_per_m_K": 5.5, "conductivity_by_axis_within_one_100_nm_grain_W_per_m_K": {"a": 6.5, "b": 5.8, "c": 4.3}, "frequency_below_which_heat_is_carried_in_100_nm_grains_cm-1": {"50%": 89, "90%": 240}, "percent_of_heat_by_the_lowest_three_branches_in_100_nm_grains": 67, "lattice_thermal_diffusivity_mm2_per_s": 3.4, "isochoric_heat_capacity_MJ_per_m3_K": 2.6, "heat_carriers": {"median_free_path_nm": 42, "median_speed_km_per_s": 3.0, "median_lifetime_ps": 12, "percent_of_heat_capacity_that_carries_half_the_heat": 0.95}, "frequency_below_which_heat_is_carried_cm-1": {"50%": 68, "90%": 174}, "percent_of_heat_by_frequency_cm-1": {"0 to 50": 34, "50 to 100": 37, "100 to 150": 15, "150 to 200": 6, "200 to 250": 2, "250 to 300": 2, "over 300": 4}, "percent_of_heat_by_branch": {"1": 28, "2": 25, "3": 25, "4": 3, "5": 4, "6": 3, "7 to 36": 13}, "modes_that_carry_the_most_heat": [{"branch": 3, "at": "q = (1/9, 0, 0)", "equivalent_wavevectors": 2, "frequency_cm-1": 48, "speed_km_per_s": 6.4, "lifetime_ps": 55, "percent_of_heat": 3.9}, {"branch": 3, "at": "q = (0, 1/9, 0)", "equivalent_wavevectors": 2, "frequency_cm-1": 49, "speed_km_per_s": 6.2, "lifetime_ps": 44, "percent_of_heat": 3.2}, {"branch": 2, "at": "q = (1/9, 0, 0)", "equivalent_wavevectors": 2, "frequency_cm-1": 27, "speed_km_per_s": 3.8, "lifetime_ps": 110, "percent_of_heat": 2.6}, {"branch": 3, "at": "q = (0, 0, 1/9)", "equivalent_wavevectors": 2, "frequency_cm-1": 39, "speed_km_per_s": 5.9, "lifetime_ps": 44, "percent_of_heat": 2.3}, {"branch": 3, "at": "q = (1/9, 1/9, 0)", "equivalent_wavevectors": 4, "frequency_cm-1": 71, "speed_km_per_s": 6.4, "lifetime_ps": 18, "percent_of_heat": 2.1}, {"branch": 1, "at": "q = (1/9, 0, 1/9)", "equivalent_wavevectors": 4, "frequency_cm-1": 33, "speed_km_per_s": 3.4, "lifetime_ps": 62, "percent_of_heat": 2.0}, {"branch": 3, "at": "q = (1/9, 1/9, 1/9)", "equivalent_wavevectors": 8, "frequency_cm-1": 80, "speed_km_per_s": 6.0, "lifetime_ps": 10, "percent_of_heat": 2.0}, {"branch": 1, "at": "q = (1/9, 1/9, 1/9)", "equivalent_wavevectors": 8, "frequency_cm-1": 34, "speed_km_per_s": 2.8, "lifetime_ps": 46, "percent_of_heat": 1.9}], "heat_capacity_weighted_anharmonic_linewidth_percent_of_frequency": 1.7, "cubic_forces_at_classical_thermal_displacements_percent_of_harmonic": 14, "four_phonon_percent_of_heat_carrying_phonons_scattering": 3, "tunnelling_percent_of_conductivity": 4}, "structure": {"cell": {"a": 5.2, "b": 4.831, "c": 5.808}, "sites": [["In", "2a", 0, 0, 0], ["Nb", "2b", 0.5, 0, 0.3729], ["O", "4c", 0.1947, 0.2097, 0.2873], ["O", "4c", 0.3434, 0.7424, 0.5695]], "relaxed_in": "r²SCAN", "starting_structure": "a guess, made by putting other elements into a known structure and scaling its cell"}, "ground_state": {"method": "r²SCAN", "program": "dft", "energy_above_hull_meV_per_atom": 24, "magnetic_order": "none"}, "notes_on_the_results": {"notes": ["The conductivity would be 3% higher without four-phonon scattering, and unchanged in the relaxation-time approximation.", "Our own correction for the longest sound waves, which phono3py's mesh samples poorly, gives 14% of the conductivity.", "Tunnelling isn't calculated again for the mean values without four-phonon scattering, with one isotope of each element and in grains, but is held at 0.35 W/(m K).", "By the fitted force constants, the lowest optical mode at Γ is 128 cm⁻¹, moving the atoms mostly along b, with 66% of its kinetic energy on In and 24% on Nb; and the lowest mode of the waves that double the cell, at q = (0, 0, 1/2), is 74 cm⁻¹, with 52% of its kinetic energy on In, 34% on Nb and 14% on O.", "A separate calculation of its harmonic spectrum, by frozen waves, found no imaginary mode at its own wavevectors.", "The remaining notes are on the crystal's structure and ground state.", "The crystal lies 24 meV per atom above another structure of this formula, a measured one (COD 1524100) in space group P2/c."]}, "run_times": {"this_property": ["Drawing of randomly displaced supercells: 2 s on 4 vCPUs (AMD EPYC).", "r²SCAN single point, 36 runs: from 10 s (60 atoms, 2×2×2 k-mesh) to 22 s (60 atoms, 12 k-points) on 16 vCPUs (AMD EPYC), summing to 8.0 min.", "r²SCAN single point, 86 runs: from 14 s (36 atoms, 2×2×2 k-mesh) to 40 s (60 atoms, 6 k-points) on 4 vCPUs (AMD EPYC), summing to 34 min.", "r²SCAN DFPT permittivity and Born charges with their ground state (12 atoms, 72 k-points, further k-points of its own for the field's response): 10 s on 16 vCPUs (AMD EPYC).", "phono3py and FourPhonon, phonon Boltzmann transport with three-phonon scattering and randomly sampled four-phonon processes, after a fit of force constants to given forces (12 atoms, 729 three-phonon q-points): 5.0 min on 16 vCPUs (AMD EPYC).", "Together these used 5.8 vCPU-hours."]}}